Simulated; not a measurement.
{"step": "Hf(NH)I* + H* → Hf(NH)* + HI*", "face": "HfN(100)", "about": "Part of a network of reactions for the thermal atomic layer deposition of HfN on itself. The slab was cut from the crystal at rev-vdW-DF2's lattice (a = 4.529 Å), and is 6.9 Å thick, with its lowest 50% of atoms held and Hf and N outermost. In rev-vdW-DF2 it had the lowest surface energy of 6 endings with the film's own formula, of 6 low-index faces that aren't polar, each in its smallest cell. In rev-vdW-DF2's tests of this slab with Cl, CO and an adatom, a finer k-mesh than the energies' moved an energy of adsorption by up to 0.02 eV (1.1%), a wider cell (where the site was the same) by 0.01 eV (0.6%), and more held layers by 0.07 eV (3.0%), where the percentages are of those energies' mean size. Its low work function can bring the program's warning of density in the vacuum, but 7.5 Å more vacuum moved the energies of NH₃, NH₂ and Br by at most 0.001 eV (0.1% of their binding). Vibrations are taken on a rigid slab, so by the reduced mass the stretch of a bond to one of its N, other than H's, can be a quarter or more too low.", "method": "Plane-wave PAW DFT in our DFT code. rev-vdW-DF2 made the structures and vibrations, from starts that learned potentials proposed, and r²SCAN+rVV10, optB88-vdW and RPBE are single points on those structures. optB88-vdW is close kin to rev-vdW-DF2, so their agreement shows little, and RPBE has no dispersion, so it binds large fragments too weakly. A star marks what is adsorbed. Each fragment is alone in its cell on a clean face, where a film that grows is crowded and rough. Energies are electronic, with no zero-point energy unless they say so. The slab is Hf40N40, with its lowest 40 atoms held, in a cell of 1.03 nm² by 25 Å, with a dipole correction. Its k-mesh is 2×2 shifted for structures and 3×3 for energies, which are extrapolated from a Gaussian smearing of 0.2 eV. Each energy had a search for lower electronic states. rev-vdW-DF2's also tested for a magnet, and the other methods have spin only where it found one. Wavenumbers are with the slab held still, so by the reduced mass the stretch of a bond to one of its atoms is too low, by up to about half where that atom is much the lighter. Reactants and products are each at their lowest found, and apart, from runs that aren't among those timed here. Atoms count as bonded within 1.22 times the sum of their covalent radii plus 0.1 Å, and hollows of different stacking aren't told apart.", "search": "The learned potential PET-MAD began 36 scans and 80 guesses with the bonds half made, and refined the lowest. Another learned potential climbed from 32 copies of the lowest tops. DFT tried 1 of the lowest paths, and a lower one may exist. Moves between sites and conformers are taken to be faster than the step. One calculator jumped between all these structures, which is the likely cause of any warning on its trajectory's energy.", "known_errors": ["Against 15 barriers of small molecules on Ru, Rh, Ir and NiAl, derived from measurements (three are those of functionals that match molecular beams, one of them RPBE), the mean absolute error was 0.41 eV (46% of the mean size) in rev-vdW-DF2, 0.50 (55%) in r²SCAN+rVV10, 0.35 (39%) in optB88-vdW and 0.16 (18%) in RPBE. On average rev-vdW-DF2 put the 7 from the gas 0.56 eV (77%) too low, the 5 splittings on the surface 0.29 eV (31%) too low and the 3 recombinations 0.28 eV (22%) too high. In rev-vdW-DF2, 29 differences between them of over 0.2 eV (0.87 on average) were 58% off, and 86% had the right sign. So rev-vdW-DF2 missed our pass mark (0.2 eV and 25%, with differences under 50% off and 85% right in sign). RPBE met it. Trends between faces are barely tested. No measured case had a halogen, a precursor or a large ligand, or was on Mo or a silicide.", "In all 26 whole reactions that were checked against tabulated enthalpies (of metal halides, carbonyls and RuO₄), all four methods put the way from the gaseous precursor to the film too far uphill, by a mean 1.6 to 1.9 eV a molecule (47% to 57% of the mean size). Their spread doesn't show this error, and how it's shared among the steps is unknown.", "A random 162 steps were searched again on PET-MAD alone, about three times as hard and from another seed. In rev-vdW-DF2 its top was over 0.1 eV lower (about 14% of a typical barrier) in 24, and that much higher in 11. Only 10 of the lower ones were converged saddles that lead to the products, and those were at most 0.5 eV lower.", "As a test of the program alone, VASP made r²SCAN+rVV10 single points on the same structures for 1099 steps of smaller fragments without spin. Its barriers differed from our DFT code's by a mean 0.004 eV (0.6% of their mean size), and by at most 0.03."], "outcome": "On the lowest proposed path DFT couldn't converge this step's saddle, so the barrier is only an estimate, which may be too high or too low. The top is no stationary point: DFT relaxed it with its reacting coordinates held where PET-MAD's path was highest, and with springs on any other bond within the adsorbate that was about to part. ", "in_rev-vdW-DF2": {"apart": {"Hf(NH)I*": "Hf to 4 Hf and 1 N; I to 1 Hf; N to 1 Hf", "H*": "H to 1 Hf", "Hf(NH)*": "Hf to 4 Hf and 1 N; N to 1 Hf"}, "at_the_top": {"bonds_to_the_slab_Å": {"Hf1–N(s)": [2.09], "Hf1–Hf(s)": [3.08, 3.17, 3.17, 3.17], "N3–Hf(s)": [2.12]}, "own_bonds_Å": {"Hf1–N3": 1.97, "N3–H4": 1.02, "I2–H5": 1.67}, "bader_charge_e": -0.42, "bader_charges_e": {"Hf1": 0.93, "I2": -0.11, "N3": -1.46, "H4": 0.36, "H5": -0.13}, "work_function_eV": {"clean": 2.87, "with_it": 3.15}, "d_band_centre_of_the_bonded_atoms_when_clean_eV": 1.44, "moment_of_the_cell_μB": 0.43, "largest_move_of_a_slab_atom_Å": 0.23, "wavenumbers_cm-1": "209i 181i 12i 25 51 56 85 151 158 263 400 519 629 1769 3416", "structure_Å": "Hf1 0.00 0.00 2.10; I2 4.13 -1.27 3.15; N3 -1.76 0.88 2.18; H4 -2.38 1.11 2.96; H5 5.35 -1.63 4.24; Hf(s) 1.05 2.07 -0.05; Hf(s) 2.06 -1.04 -0.08; Hf(s) -2.08 1.04 0.09; Hf(s) -1.04 -2.09 -0.05; N(s) -0.01 0.00 0.01"}}, "notes": ["HI* has no energy, as it relaxed to H* + I*."], "doubts": ["Some of these results are doubtful; see the notes after them."], "notes_on_the_results": {"doubts": ["No minimum was found for HI on this face, so the barrier leaves out the products. With HI as a gas they lie 3.70 eV above the reactants in rev-vdW-DF2, and 0.46 eV above this top, so freeing it takes at least that much more."]}, "run_times": ["a search for a fragment's poses with the learned potential PET-MAD (84 atoms): 367 s on 16 vCPUs (AMD EPYC).", "a search for a step's saddles with the learned potential PET-MAD (85 atoms): 2,044 s on 16 vCPUs (AMD EPYC).", "rev-vdW-DF2 search for a saddle and its ends in our DFT code, with the learned potential PET-MAD choosing the steps, 2 runs (85 atoms): 1,413 to 2,264 s each on 16 vCPUs (AMD EPYC, Intel Xeon).", "rev-vdW-DF2 relaxation of a slab in our DFT code (80 atoms): 41 s on 16 vCPUs (AMD EPYC).", "rev-vdW-DF2 single point on a slab in our DFT code, with a search for lower electronic states, 3 runs (80 to 85 atoms): 50 to 1,242 s each on 16 vCPUs (AMD EPYC, Intel Xeon).", "r²SCAN+rVV10 single point on a slab in our DFT code, with a search for lower electronic states, 2 runs (80 to 85 atoms): 185 to 3,902 s each on 16 vCPUs (AMD EPYC, Intel Xeon).", "optB88-vdW single point on a slab in our DFT code, with a search for lower electronic states, 2 runs (80 to 85 atoms): 68 to 1,084 s each on 16 vCPUs (AMD EPYC).", "RPBE single point on a slab in our DFT code, with a search for lower electronic states, 2 runs (80 to 85 atoms): 60 to 631 s each on 16 vCPUs (AMD EPYC).", "searches for saddles and their ends with a learned potential, and not DFT (85 atoms): 40 s on one shared H100.", "rev-vdW-DF2 force constants of an adsorbate by finite differences in our DFT code (85 atoms): 499 s on 16 vCPUs (AMD EPYC)."]}